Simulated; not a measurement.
{"formula": "C22H14O3", "space_group": "Cc", "property": "Bader charges", "method": {"name": "r²SCAN+rVV10, with Bader's analysis of an all-electron density by linearised augmented plane waves (LAPW), on the structure that was relaxed by PAW", "program": "dft", "known_error": "We give no figure for the error by LAPW, which is used since the crystal has a C–C bond under 1.3 Å. How the electrons of a short C–C bond, triple or double, are divided between its two carbons is sensitive to the method and the basis, so those carbons' own charges are less sure than an element's mean."}, "notes": ["Sites are numbered by element in the order of the structure's list, and are given only where an element's atoms differ by 0.05 e or more.", "A Bader charge is not an oxidation state: in a salt it's usually smaller, and in an alloy it also counts how the atoms share the space.", "Our own script averages the atoms' charges, and gives any maximum of the density on a bond between two like atoms of a non-metal or metalloid to those atoms.", "The remaining notes are on the crystal's structure and ground state.", "In a crystal of molecules, the gap in r²SCAN+rVV10 was typically 35 to 45% narrower than by G₀W₀ in our tests."], "structure": {"cell": {"a": 15.181, "b": 4.634, "c": 21.509, "beta": 99.64}, "sites": [["C", "4a", 0, 0.0276, 0], ["C", "4a", 0.0118, 0.2711, 0.5922], ["C", "4a", 0.0484, 0.0638, 0.5575], ["C", "4a", 0.1198, 0.3194, 0.9799], ["C", "4a", 0.141, 0.5186, 0.9328], ["C", "4a", 0.1612, 0.3161, 0.3944], ["C", "4a", 0.231, 0.0986, 0.7744], ["C", "4a", 0.2432, 0.1052, 0.23], ["C", "4a", 0.2778, 0.447, 0.6337], ["C", "4a", 0.2974, 0.1521, 0.8269], ["C", "4a", 0.3088, 0.2328, 0.5943], ["C", "4a", 0.3241, 0.2622, 0.2356], ["C", "4a", 0.3413, 0.4738, 0.1903], ["C", "4a", 0.3763, -0.0012, 0.3341], ["C", "4a", 0.3802, 0.2048, 0.0126], ["C", "4a", 0.3917, 0.2051, 0.2888], ["C", "4a", 0.3906, 0.1075, 0.608], ["C", "4a", 0.4234, 0.3859, 0.7007], ["C", "4a", 0.4154, 0.4119, 0.978], ["C", "4a", 0.4276, 0.1094, 0.0708], ["C", "4a", 0.4744, 0.3546, 0.296], ["C", "4a", 0.4902, 0.4443, 0.7529], ["H", "4a", 0.0243, 0.1923, 0.837], ["H", "4a", 0.0522, 0.1759, 0.2576], ["H", "4a", 0.0505, 0.3429, 0.6363], ["H", "4a", 0.1132, 0.0262, 0.0763], ["H", "4a", 0.1305, 0.421, 0.0266], ["H", "4a", 0.1634, 0.1294, 0.9821], ["H", "4a", 0.1807, 0.1733, 0.3602], ["H", "4a", 0.1693, 0.2221, 0.7684], ["H", "4a", 0.1919, 0.1458, 0.1897], ["H", "4a", 0.2639, 0.1744, 0.5517], ["H", "4a", 0.2855, 0.3128, 0.8611], ["H", "4a", 0.3153, 0.1147, 0.9939], ["H", "4a", 0.3792, 0.4897, 0.9335], ["H", "4a", 0.4286, -0.0394, 0.3742], ["O", "4a", 0.0289, 0.2269, 0.962], ["O", "4a", 0.2021, 0.4451, 0.1195], ["O", "4a", 0.4468, 0.1808, 0.6614]], "relaxed_in": "r²SCAN+rVV10", "starting_structure": "a measured one from the Crystallography Open Database"}, "values": {"mean_charges_e": {"C": 0.12, "H": 0.07, "O": -1.18}, "charges_of_unlike_sites_e": {"C1": 0.54, "C2": 0.01, "C3": -0.01, "C4": 0.56, "C5": -0.39, "C6": 0.02, "C7": -0.04, "C8": -0.03, "C9": 0.98, "C10": -0.03, "C11": 0.0, "C12": 0.0, "C13": -0.01, "C14": -0.02, "C15": 0.0, "C16": -0.01, "C17": 0.51, "C18": 0.51, "C19": 0.01, "C20": 0.01, "C21": 0.0, "C22": 0.01, "H1": 0.06, "H2": 0.05, "H3": 0.07, "H4": 0.07, "H5": 0.13, "H6": 0.04, "H7": 0.19, "H8": 0.02, "H9": 0.1, "H10": 0.04, "H11": 0.03, "H12": 0.02, "H13": 0.04, "H14": 0.06, "O1": -1.13, "O2": -1.22, "O3": -1.19}, "mean_basin_volumes_Å3": {"C": 10.6, "H": 6.5, "O": 14.9}}, "ground_state": {"method": "r²SCAN+rVV10", "program": "dft", "energy_above_hull_meV_per_atom": 271, "magnetic_order": "none"}, "notes_on_the_results": {"notes": ["The DFT code warned that the density is so flat near the carbons of a short C–C bond that a maximum could easily appear or vanish there, and that even a small error or strain could then change such an atom's charge by over 1 e.", "The remaining notes are on the crystal's structure and ground state.", "Its volume ends 7% smaller than in the measured structure from which it began. The calculation leaves out thermal and zero-point expansion."]}, "run_times": {"this_property": ["r²SCAN+rVV10 all-electron LAPW single point with Bader charges (78 atoms, 60 k-points): 10 min on 16 vCPUs (Intel Xeon)."]}}